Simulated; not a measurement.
{"formula": "K2NaCoH6", "space_group": "Fm-3m", "property": "electric field gradients and quadrupole couplings", "method": {"name": "r²SCAN", "program": "dft", "known_error": "In our tests on 74 crystals, 83 quadrupole couplings of various elements lay typically 10% from the measured ones, and within 25% four times in five, though small ones can be far off."}, "notes": ["The gradients are for atoms at rest. Vzz is the tensor's principal value of largest size. A coupling is the size of eQVzz/h, for the isotope's tabulated quadrupole moment Q (Stone, IAEA, INDC(NDS)-0833, 2021).", "Our tests had no ²H.", "The remaining notes are on the crystal's structure and ground state.", "The gap in r²SCAN is typically 20 to 30% too narrow, by our tests."], "values": {"sites": {"K": {"Vzz_1e21_V_per_m2": 0.0}, "Na": {"Vzz_1e21_V_per_m2": 0.0}, "Co": {"Vzz_1e21_V_per_m2": 0.0}, "H": {"Vzz_1e21_V_per_m2": 1.07, "asymmetry": 0.0, "Vzz_axis": "along ⟨100⟩ (towards a neighbouring Co)", "isotope": "2H", "quadrupole_coupling_size_MHz": 0.074, "highest_NQR_line_MHz": 0.056}}}, "structure": {"cell": {"a": 7.83}, "sites": [["K", "8c", 0.25, 0.25, 0.25], ["Na", "4a", 0, 0, 0], ["Co", "4b", 0.5, 0.5, 0.5], ["H", "24e", 0.2998, 0, 0]], "relaxed_in": "r²SCAN", "starting_structure": "a calculated one from the Open Quantum Materials Database"}, "ground_state": {"method": "r²SCAN", "program": "dft", "energy_above_hull_meV_per_atom": 3, "magnetic_order": "none"}, "notes_on_the_results": {"notes": ["Among the atoms of H, Vzz lies along 3 different directions."]}, "run_times": {"this_property": ["r²SCAN single point with electric field gradients (10 atoms, 7×7×7 k-mesh): 5 s on 4 vCPUs (Intel Xeon)."]}}